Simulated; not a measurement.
{"material": "GaN with Mg on 8.33% of the cation sites and Sn on 8.33% of the cation sites, stress-free", "series": ["GaN with 4 Mg on cation sites and 4 X on cation sites, in a cell of 48 formula units, stress-free: the element X changes", "GaN with 4 X on cation sites and 4 Sn on cation sites, in a cell of 48 formula units, stress-free: the element X changes", "GaN with n Mg on cation sites and n Sn on cation sites, in a cell of 48 formula units, stress-free: the number n changes"], "method": "Plane-wave PAW DFT in our DFT code, with static nuclei, in a neutral periodic cell of 48 formula units, Ga40Mg4Sn4N48. Structures were searched with the learned potential PET-MAD, which also proposed the steps, and relaxed on r²SCAN+rVV10's forces at the k-point (¼, ¼, ¼). Values in r²SCAN, PBEsol and LDA are each relaxed again in that functional, on its own lattice, and HSE06's are single points on the r²SCAN+rVV10 structures. Energies, gaps and charges are taken on four k-points that include Γ, after a search for lower electronic states, which also tries spin in the main method, and in the others if the gap is narrow. A gap is between the last filled and the first empty level there, a defect's included. The smooth cutoff is centred at 570 eV, or 510 eV in HSE06. The cell's size and c/a are free, and it keeps its hexagonal shape. The cations are in one fixed quasi-random arrangement. Coordinations are Hoppe's effective ones, with their weighted bond lengths. The dopants' and vacancies' sites aren't searched again in the reversed state, so it can differ in energy. Uniform reversal is a climbing elastic band on which the columns of atoms along c are held in step. The atoms are otherwise free. A barrier is its top over the starting state. That top wasn't tested for a second unstable direction, so a lower way may lie beside it. The polarisation is half the charge that a reversal moves along c, by Berry phases. Those phases, and the images' and the reversed state's energies, are at (¼, ¼, ¼). The steepest slope is the field along c at which the band's own path would run downhill throughout. Nothing is relaxed in a field, so it only estimates the intrinsic coercive field. Real films switch by nuclei and moving walls, at lower fields. The free path holds no atoms, and its barrier depends on the cell's size. It was searched with PET-MAD, on which its way between the saddles rests. The other methods have only the saddle that is highest in the main one.", "known_errors": ["The checks against measurements give mean differences, for r²SCAN+rVV10 unless another method is named. Our marks were set beforehand. A value's is in brackets, and changes between compositions or stresses have to be within 50% of their size, with 80% going the right way.", "The polarisation, against the remanent one of AlScN, AlBN, AlYN, AlGdN, GaScN and ZnMgO films: 7% off on 15 values (mark 10%); the changes are 37% off; 6 of 6 go the right way. This met our marks.", "The steepest slope of a uniform reversal's energy against its polarisation, in stress-free cells, against alloy films' coercive fields: 4.0 times as large on 9 values (mark 50%). This missed our marks. In clamped AlScN it's 6 times. Films switch by nuclei and moving walls.", "That slope's relative changes, against those of coercive fields: the changes are 39% off; 12 of 14 go the right way. This met our marks.", "Barriers have no measured values. Other dopants weren't checked, nor the effects of vacancies.", "VASP's r²SCAN+rVV10 differs by 1% on 6 barriers (of 228 meV per formula unit on average).", "In undoped crystals, on 24 barriers (of 409 meV per formula unit on average), the differences from the RPA are 3% for r²SCAN+rVV10, 4% for r²SCAN, 8% for PBEsol, 4% for LDA and 2% for HSE06.", "The free path is searched twice, the second time harder, and the lower sound one is kept. ", "Our DFT code warns that the Berry phases' mesh is coarse, but 2×2×4 k-points changed 7 polarisations by 0.2% at most.", "Another quasi-random arrangement of the dopants changed 12 uniform barriers by 4% on average, and 19 meV per formula unit at most."], "starting_state": {"r²SCAN+rVV10": {"a_A": 3.218, "c_A": 5.221, "c_over_a": 1.622, "mean_u": 0.3782, "least_and_most_buckling_of_a_column_A": [0.52, 0.69], "volume_per_cation_site_A3": 23.42, "by_element": {"Ga": {"coordination": 4.0, "bond_A": 1.948, "bader_charge_e": 1.66}, "Mg": {"coordination": 4.0, "bond_A": 2.049, "bader_charge_e": 1.7}, "Sn": {"coordination": 4.0, "bond_A": 2.05, "bader_charge_e": 2.04}, "N": {"coordination": 3.9, "bond_A": 1.963, "bader_charge_e": -1.69}}}, "gap_eV": {"r²SCAN+rVV10": 1.67, "HSE06": 2.52}}, "uniform_reversal": {"by the layered hexagonal structure": {"motion": "Each buckled layer flattens, and buckles the other way.", "barrier_meV_per_formula_unit": {"r²SCAN+rVV10": 400.8, "r²SCAN": 407.7, "PBEsol": 383.8, "LDA": 397.4, "HSE06": 404.4}, "polarisation_uC_per_cm2": {"r²SCAN+rVV10": 129.7, "r²SCAN": 129.1, "PBEsol": 129.3, "LDA": 132.0}, "steepest_slope_as_a_field_there_and_back_MV_per_cm": {"r²SCAN+rVV10": [35.7, 34.4], "r²SCAN": [35.4, 34.2], "PBEsol": [34.5, 33.3], "LDA": [35.7, 34.5]}, "reversed_state's_energy_meV_per_formula_unit": {"r²SCAN+rVV10": 1.5, "r²SCAN": 1.5, "PBEsol": 1.5, "LDA": 1.5}, "r²SCAN+rVV10": {"anions'_mean_travel_against_the_cations_A": 1.271, "effective_charge_of_an_anion_over_that_travel_e": -2.98, "images": {"charge_switched_uC_per_cm2": [0.0, 7.0, 17.9, 35.3, 61.0, 93.1, 128.9, 165.2, 197.5, 223.4, 241.0, 252.2, 259.4], "energy_meV_per_formula_unit": [0.0, 21.6, 78.5, 163.2, 267.9, 362.6, 401.5, 361.7, 266.1, 161.6, 78.2, 22.5, 1.5], "largest_force_left_eV_per_A": 0.07}}, "top": {"r²SCAN+rVV10": {"a_A": 3.352, "c_A": 4.685, "c_over_a": 1.397, "mean_u": 0.4994, "least_and_most_buckling_of_a_column_A": [0.0, 0.01], "volume_per_cation_site_A3": 22.8, "by_element": {"Ga": {"coordination": 3.6, "bond_A": 1.95, "bader_charge_e": 1.7}, "Mg": {"coordination": 4.2, "bond_A": 2.085, "bader_charge_e": 1.71}, "Sn": {"coordination": 4.4, "bond_A": 2.078, "bader_charge_e": 2.16}, "N": {"coordination": 3.7, "bond_A": 1.968, "bader_charge_e": -1.74}}}, "gap_eV": {"r²SCAN+rVV10": 1.38, "HSE06": 2.19}}}}, "lowest_free_path_found": {"search": "PET-MAD relaxed 10 paths, towards 1 reversed state. The one that was kept, by its r²SCAN+rVV10 top, began as the route by the layered hexagonal structure, taken by single columns. It has 18 high summits in PET-MAD, of which r²SCAN+rVV10 refined 1.", "barrier_meV_per_formula_unit": {"r²SCAN+rVV10": 111.0, "r²SCAN": 105.3, "PBEsol": 104.3, "LDA": 111.3, "HSE06": 102.3}, "r²SCAN+rVV10": {"barrier_eV_per_cell": 5.33, "barrier_over_the_lowest_uniform_one": 0.28, "columns_at_the_top": {"under a fifth of the way": 9, "on their way": 1, "over four fifths of the way": 14}}, "top": {"r²SCAN+rVV10": {"a_A": 3.233, "c_A": 5.296, "c_over_a": 1.638, "mean_u": 0.5262, "least_and_most_buckling_of_a_column_A": [-0.72, 0.68], "volume_per_cation_site_A3": 23.97, "by_element": {"Ga": {"coordination": 3.9, "bond_A": 1.946, "bader_charge_e": 1.66}, "Mg": {"coordination": 3.9, "bond_A": 2.047, "bader_charge_e": 1.7}, "Sn": {"coordination": 3.9, "bond_A": 2.044, "bader_charge_e": 2.05}, "N": {"coordination": 3.9, "bond_A": 1.96, "bader_charge_e": -1.7}}}, "gap_eV": {"r²SCAN+rVV10": 1.63, "HSE06": 2.48}}}, "changes": {"from": "GaN, stress-free", "the barrier to uniform reversal by the layered hexagonal structure, in meV per formula unit": {"r²SCAN+rVV10": -89.4, "r²SCAN": -87.7, "PBEsol": -84.3, "LDA": -89.6, "HSE06": -85.3, "methods_agree_on_the_sign": "yes"}, "the barrier on the lowest free path found, in meV per formula unit": {"r²SCAN+rVV10": -15.2, "r²SCAN": -14.7, "PBEsol": -14.2, "LDA": -15.3, "HSE06": -14.1, "methods_agree_on_the_sign": "yes"}, "the polarisation that reverses by the layered hexagonal structure, in μC/cm²": {"r²SCAN+rVV10": -4.5, "r²SCAN": -4.4, "PBEsol": -4.4, "LDA": -4.6, "methods_agree_on_the_sign": "yes"}}, "r²SCAN+rVV10_structure_at_the_top_by_the_layered_hexagonal_structure": {"cell_A": [[10.057, 0.0, 0.0], [0.0, 11.613, 0.0], [0.0, 0.0, 9.369]], "fractional_positions": {"Ga": "0.0042 0.9988 0.9696; 0.1686 0.2448 0.9695; 0.0015 0.1638 0.2186; 0.1662 0.4120 0.2112; 0.9951 0.9988 0.4699; 0.1635 0.2476 0.4698; 0.9995 0.1659 0.7210; 0.1623 0.4099 0.7274; 0.0032 0.5016 0.9624; 0.1645 0.7559 0.9509; 0.0026 0.6699 0.2189; 0.1663 0.9210 0.2317; 0.9982 0.5010 0.4776; 0.1610 0.7533 0.4875; 0.9991 0.6672 0.7208; 0.1641 0.9223 0.7082; 0.3310 0.9994 0.9676; 0.4967 0.2484 0.9567; 0.3342 0.1665 0.2298; 0.4979 0.4081 0.2110; 0.5041 0.2471 0.4825; 0.3323 0.1629 0.7097; 0.3325 0.4981 0.9538; 0.4981 0.7537 0.9486; 0.4988 0.9247 0.2195; 0.5045 0.7553 0.4907; 0.5019 0.9224 0.7199; 0.8338 0.2485 0.9631; 0.6630 0.1635 0.2075; 0.6697 0.9989 0.4716; 0.8310 0.2443 0.4765; 0.6663 0.1628 0.7316; 0.8364 0.4157 0.7215; 0.6650 0.5001 0.9517; 0.8395 0.7511 0.9631; 0.8343 0.9213 0.2075; 0.6688 0.4997 0.4885; 0.8367 0.7546 0.4771; 0.6735 0.6707 0.7214; 0.8341 0.9199 0.7320", "Mg": "0.3347 0.0005 0.4710; 0.5017 0.4120 0.7274; 0.3311 0.6691 0.7224; 0.6653 0.9991 0.9684", "Sn": "0.3293 0.6689 0.2148; 0.3330 0.4956 0.4855; 0.8345 0.4137 0.2189; 0.6673 0.6700 0.2189", "N": "0.0004 0.0014 0.2186; 0.1649 0.2483 0.2165; 0.9984 0.1655 0.4718; 0.1551 0.4125 0.4651; 0.9980 0.0024 0.7203; 0.1651 0.2469 0.7222; 0.9993 0.1665 0.9671; 0.1674 0.4149 0.9723; 0.0079 0.5056 0.2167; 0.1582 0.7565 0.2184; 0.9985 0.6645 0.4755; 0.1571 0.9148 0.4687; 0.9996 0.4982 0.7228; 0.1587 0.7562 0.7195; 0.0025 0.6655 0.9633; 0.1670 0.9178 0.9709; 0.3321 0.0017 0.2207; 0.4999 0.2470 0.2180; 0.3326 0.1772 0.4685; 0.5110 0.4133 0.4699; 0.3310 0.9990 0.7179; 0.4999 0.2396 0.7208; 0.3330 0.1654 0.9708; 0.4979 0.4181 0.9680; 0.3333 0.4919 0.2268; 0.4985 0.7606 0.2188; 0.3334 0.6740 0.4623; 0.5089 0.9150 0.4752; 0.3223 0.4950 0.7128; 0.5098 0.7512 0.7201; 0.3312 0.6645 0.9753; 0.4910 0.9139 0.9635; 0.6670 0.9995 0.2181; 0.8337 0.2403 0.2206; 0.6674 0.1646 0.4689; 0.8335 0.4154 0.4618; 0.6709 0.0001 0.7208; 0.8328 0.2520 0.7186; 0.6669 0.1755 0.9692; 0.8351 0.4181 0.9780; 0.6574 0.4960 0.2164; 0.8427 0.7545 0.2207; 0.6695 0.6654 0.4621; 0.8332 0.9165 0.4674; 0.6777 0.5056 0.7233; 0.8353 0.7526 0.7190; 0.6680 0.6679 0.9773; 0.8423 0.9129 0.9711"}}, "run_times": ["one route's r²SCAN+rVV10 relaxations and elastic bands in our DFT code, with starts and steps from PET-MAD (96 atoms): 847 s on 8 vCPUs (Intel Xeon 6975P-C).", "a search for paths with PET-MAD, and its r²SCAN+rVV10 saddles in our DFT code, 2 runs (96 atoms): 2,977 to 5,009 s each on 16 vCPUs (AMD EPYC 9755, Intel Xeon 6975P-C).", "r²SCAN+rVV10 single points in our DFT code, with a search for lower electronic states and Bader charges (96 atoms): 590 s on 8 vCPUs (AMD EPYC 9755).", "the phases, bands and saddle relaxed again in r²SCAN, in our DFT code, with steps from PET-MAD (96 atoms): 805 s on 8 vCPUs (AMD EPYC 9755).", "r²SCAN single points in our DFT code, with a search for lower electronic states (96 atoms): 212 s on 8 vCPUs (AMD EPYC 9755).", "the phases, bands and saddle relaxed again in PBEsol, in our DFT code, with steps from PET-MAD (96 atoms): 467 s on 8 vCPUs (AMD EPYC 9755).", "PBEsol single points in our DFT code, with a search for lower electronic states (96 atoms): 110 s on 8 vCPUs (AMD EPYC 9755).", "the phases, bands and saddle relaxed again in LDA, in our DFT code, with steps from PET-MAD (96 atoms): 567 s on 8 vCPUs (AMD EPYC 9755).", "LDA single points in our DFT code, with a search for lower electronic states (96 atoms): 108 s on 8 vCPUs (AMD EPYC 9755).", "HSE06 single points in our DFT code, with a search for lower electronic states (96 atoms): 77 s on one H100.", "r²SCAN+rVV10 single points in our DFT code, with a search for lower electronic states and Berry phases (96 atoms): 254 s on 8 vCPUs (AMD EPYC 9755).", "r²SCAN single points in our DFT code, with a search for lower electronic states and Berry phases (96 atoms): 272 s on 8 vCPUs (AMD EPYC 9755).", "PBEsol single points in our DFT code, with a search for lower electronic states and Berry phases (96 atoms): 213 s on 8 vCPUs (AMD EPYC 9755).", "LDA single points in our DFT code, with a search for lower electronic states and Berry phases (96 atoms): 193 s on 8 vCPUs (AMD EPYC 9755)."]}